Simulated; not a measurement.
{"reaction": "SiMe3(OiPr) → SiMe3 + OiPr", "what": "Loss of OiPr from isopropoxytrimethylsilane as a radical, in the gas", "ligands": {"Me": "methyl", "OiPr": "isopropoxo"}, "about": "Each species is calculated as one uncharged molecule in vacuum, in its lowest form found, whatever its form in a real solid, liquid or vapour. Molecules are chosen to fill series, and some have never been made.", "series": ["Loss of OiPr from MMe3(OiPr) as a radical, in the gas", "Loss of X from SiMe3X as a radical, in the gas", "Loss of OiPr from Si(OiPr)Z3 as a radical, in the gas"], "method": {"program": "The DFT code, in Gaussian basis sets, with all electrons and scalar relativity (X2C).", "structures": "Shapes, conformers and spins were searched with the learned potential OrbMol-v2. The lowest few of each spin were then relaxed in PBE0-D3(BJ), which also gave the harmonic vibrations. That used x2c-TZVPPall on C and H, and the energies' basis on other atoms.", "energies": "Single points on those structures, each with a search for lower electronic states, in x2c-TZVPPall (quadruple zeta from K on) with added diffuse functions, and with no counterpoise correction. Open shells are unrestricted, and so is a singlet where that lowers it. Each species has the spin that is lowest in ωB97M-V, which is the main method. ωB97M(2) is a double hybrid.", "CCSD(T)": "On restricted Hartree–Fock orbitals, in x2c-TZVPPall, plus MP2's change on going to x2c-QZVPPall with added diffuse functions. Hf to Hg instead have cc-pwCVTZ-PP and cc-pwCVQZ-PP, with core potentials. The valence is correlated, with any shells just under it, and the rest is frozen. It isn't extrapolated to a complete basis.", "thermal_terms": "An ideal gas at 1 bar, of rigid rotors with PBE0-D3(BJ)'s unscaled harmonic vibrations. The entropy of modes under about 100 cm⁻¹ is damped by Grimme's formula. Only one conformer counts, so entropies and free energies of floppy molecules are rough. All the methods share these terms, and the spin–orbit shift.", "charges_and_bond_orders": "Intrinsic charges and spin populations come from the DFT code's own form of intrinsic atomic orbitals, and bond orders are Wiberg–Mayer indices in similar orbitals.", "spin_orbit_coupling": "Only degenerate radicals' first-order lowering is counted, from their PBE0 orbitals, or for a free atom from the DFT code's built-in PBE atom."}, "check_against_measurements": "This reaction counts as unchecked, as the check had too few cases like it. On 36 measured main-group bond enthalpies (nearly all to H, halogens or alkyls, and none of them to Ga or In), ωB97M-V is off by a mean of 10 kJ/mol (3.1%), and passes the marks that were set beforehand.", "check_of_the_search": "Of 139 random reactions that were searched again, with 2.5 times the effort and other random starts, 0 of 263 species and 2 of 32 saddles came out over 4 kJ/mol lower. The largest fall in a barrier was 41 kJ/mol (13%). The reaction enthalpies moved by a mean of 0.1 kJ/mol (0.04%). That leaves out 1 whose repeat hadn't ended.", "products_less_reactants": {"enthalpy_at_298_K_kJ_per_mol": {"ωB97M-V": 501.7, "PBE0-D3(BJ)": 468.1, "r²SCAN-D4": 464.0, "ωB97M(2)": 502.5, "CCSD(T)": 503.0}, "agreement": "The 5 values agree on its sign. They span 39 kJ/mol, or 8% of ωB97M-V's.", "its_parts_kJ_per_mol": {"ωB97M-V electronic energy": 514.5, "spin–orbit shift": 0.0, "PBE0-D3(BJ) zero-point energy": -14.2, "heating to 298 K": 1.4}, "PBE0-D3(BJ)_entropy_at_298_K_J_per_mol_K": 184, "ωB97M-V_Gibbs_energy_at_1_bar_kJ_per_mol": {"298 K": 447, "500 K": 408, "700 K": 369}, "D3(BJ)_dispersion's_part_of_PBE0's_value_kJ_per_mol": 13.7}, "the_broken_bond_in_PBE0-D3(BJ)": {"ligand": "OiPr", "distances_Å": {"Si–O": 1.653}, "bond_order": 0.77, "relaxed_force_constant_N_per_m": 441, "ligand's_intrinsic_charge_e": -0.46, "ligand's_Bader_charge_e": -0.83, "electronic_energy_to_part_the_unrelaxed_fragments_kJ_per_mol": 487, "their_relaxation_afterwards_kJ_per_mol": {"the rest": -1, "the ligand": -6}}, "ceilings_on_the_rate": {"method": "A rough ceiling, as no path was searched: the equilibrium constant, times the rate at which the two products would rejoin if every collision of hard spheres 5 Å across did so, and at most kT/h. A barrier to rejoining, a change of spin or the need to line up makes the real rate lower, perhaps by powers of ten. It's the forward rate alone, in the high-pressure limit, so a small molecule at a reactor's pressure can be far slower, and a surface far faster. The rates aren't checked against measurements, and an error of 10 kJ/mol changes one 8-fold at 300 °C. The methods share their entropies, whose error can be tenfold too, and isn't in the spread.", "200 °C": {"log10_of_the_rate_per_s": {"ωB97M-V": -35.8, "PBE0-D3(BJ)": -32.1, "r²SCAN-D4": -31.6, "ωB97M(2)": -35.9, "CCSD(T)": -35.9}, "spread_across_methods_in_powers_of_ten": 4.3, "in_ωB97M-V": {"set_by": "the products' parting", "ΔH_kJ_per_mol": 501, "log10_of_the_prefactor_of_exp(−ΔH/RT)_per_s": 19.5}}, "300 °C": {"log10_of_the_rate_per_s": {"ωB97M-V": -26.1, "PBE0-D3(BJ)": -23.0, "r²SCAN-D4": -22.6, "ωB97M(2)": -26.1, "CCSD(T)": -26.2}, "spread_across_methods_in_powers_of_ten": 3.6, "in_ωB97M-V": {"set_by": "the products' parting", "ΔH_kJ_per_mol": 500, "log10_of_the_prefactor_of_exp(−ΔH/RT)_per_s": 19.4}}, "400 °C": {"log10_of_the_rate_per_s": {"ωB97M-V": -19.3, "PBE0-D3(BJ)": -16.7, "r²SCAN-D4": -16.3, "ωB97M(2)": -19.3, "CCSD(T)": -19.4}, "spread_across_methods_in_powers_of_ten": 3.0, "in_ωB97M-V": {"set_by": "the products' parting", "ΔH_kJ_per_mol": 499, "log10_of_the_prefactor_of_exp(−ΔH/RT)_per_s": 19.4}}}, "species": [{"species": "SiMe3(OiPr)", "name": "isopropoxytrimethylsilane", "formula": "C6H16OSi", "spin": "singlet", "starts_relaxed": {"by the learned potential": 32, "by DFT, until clearly higher": 2}, "in_PBE0-D3(BJ)": {"bonds_to_the_centre": [{"ligand": "Me", "count": 1, "distances_Å": {"Si–C": 1.861}, "bond_order": 0.88, "relaxed_force_constant_N_per_m": 298, "ligand's_intrinsic_charge_e": -0.3}, {"ligand": "Me", "count": 2, "distances_Å": {"Si–C": 1.871}, "bond_order": 0.85, "relaxed_force_constant_N_per_m": 284, "ligand's_intrinsic_charge_e": -0.32}, {"ligand": "OiPr", "count": 1, "distances_Å": {"Si–O": 1.653}, "bond_order": 0.77, "relaxed_force_constant_N_per_m": 441, "ligand's_intrinsic_charge_e": -0.46}], "angles_degrees": {"C–Si–C": [109, 111], "C–Si–O": [105, 110]}, "centre's_charge_e": {"intrinsic": 1.39, "Bader": 2.97}, "dipole_moment_D": 0.96, "highest_filled_level_eV": -7.51, "orbital_gap_eV": 7.26, "zero_point_energy_kJ_per_mol": 549.6, "entropy_at_298_K_J_per_mol_K": 453, "strongest_harmonic_infrared_bands_[cm⁻¹,km/mol]": [[855, 160], [911, 109], [1060, 219], [1161, 117], [1274, 130]], "atoms_Å": "Si 0.000 0.000 0.000; C 0.225 -1.702 -0.718; H -0.691 -2.039 -1.208; H 1.029 -1.712 -1.458; H 0.474 -2.422 0.063; C -0.456 1.234 -1.330; H 0.351 1.337 -2.060; H -0.646 2.226 -0.911; H -1.354 0.918 -1.864; C 1.556 0.573 0.866; H 1.416 1.548 1.341; H 2.383 0.670 0.159; H 1.856 -0.137 1.640; C -1.505 0.636 3.329; C -1.719 0.942 1.861; C -3.179 1.171 1.526; O -1.236 -0.144 1.088; H -0.446 0.483 3.538; H -1.868 1.454 3.955; H -2.042 -0.275 3.600; H -1.159 1.855 1.611; H -3.586 2.003 2.105; H -3.757 0.273 1.753; H -3.299 1.396 0.465"}}, {"species": "SiMe3", "name": "trimethylsilicon", "formula": "C3H9Si", "spin": "doublet", "⟨S²⟩_in_ωB97M-V": 0.751, "starts_relaxed": {"by the learned potential": 16, "by DFT, until clearly higher": 1}, "in_PBE0-D3(BJ)": {"bonds_to_the_centre": [{"ligand": "Me", "count": 3, "distances_Å": {"Si–C": 1.879}, "bond_order": 0.93, "relaxed_force_constant_N_per_m": 273, "ligand's_intrinsic_charge_e": -0.28}], "angles_degrees": {"C–Si–C": [110]}, "centre's_charge_e": {"intrinsic": 0.85, "Bader": 2.1}, "centre's_intrinsic_spin_population": 0.89, "dipole_moment_D": 0.73, "highest_filled_level_eV": -5.2, "orbital_gap_eV": 3.71, "zero_point_energy_kJ_per_mol": 287.4, "entropy_at_298_K_J_per_mol_K": 337, "strongest_harmonic_infrared_bands_[cm⁻¹,km/mol]": [[725, 30], [860, 192], [1261, 46], [3029, 30], [3112, 22]], "atoms_Å": "Si 0.000 0.000 0.000; C 0.054 0.152 1.872; H -0.564 -0.611 2.349; H 1.072 0.048 2.250; H -0.323 1.133 2.182; C 1.090 1.308 -0.794; H 0.731 2.309 -0.529; H 1.080 1.225 -1.882; H 2.124 1.222 -0.457; C -1.767 0.159 -0.618; H -2.412 -0.603 -0.177; H -2.173 1.140 -0.350; H -1.819 0.059 -1.704"}}, {"species": "OiPr", "name": "isopropoxyl radical", "formula": "C3H7O", "smiles": "CC(C)[O]", "spin": "doublet", "⟨S²⟩_in_ωB97M-V": 0.754}], "run_times": ["search over shapes, conformers and spins, with the learned potential OrbMol-v2, 3 runs (11 to 24 atoms): 14 to 79 s each on 4 vCPUs (AMD EPYC).", "PBE0-D3(BJ) relaxations and vibrations, in the DFT code (24 atoms): 140 s on 8 vCPUs (AMD EPYC).", "single points in four functionals, with PBE0's charges and bond orders, in the DFT code (24 atoms): 117 s on 8 vCPUs (AMD EPYC).", "PBE0-D3(BJ) relaxations and vibrations, in the DFT code, 2 runs (11 to 13 atoms): 30 to 35 s each on 4 vCPUs (AMD EPYC).", "single points in four functionals, with PBE0's charges and bond orders, in the DFT code, 2 runs (11 to 13 atoms): 47 to 49 s each on 4 vCPUs (AMD EPYC).", "CCSD(T) in a triple-zeta basis, and MP2 in a quadruple-zeta one, in the DFT code (24 atoms): 353 s on 32 vCPUs (AMD EPYC).", "CCSD(T) in a triple-zeta basis, and MP2 in a quadruple-zeta one, in the DFT code (13 atoms): 43 s on 16 vCPUs (AMD EPYC).", "CCSD(T) in a triple-zeta basis, and MP2 in a quadruple-zeta one, in the DFT code (11 atoms): 95 s on 8 vCPUs (AMD EPYC).", "PBE0-D3(BJ) single points of the two unrelaxed fragments, in the DFT code (11 atoms): 12 s on 8 vCPUs (AMD EPYC)."]}